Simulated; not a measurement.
{"series": "The ions of ScH₃₋ₙ(OMe)ₙ, in the gas", "what_changes": "the number of H ligands that OMe replaces, n", "about": "These values are gathered from the members' own records, and the series may have further members that aren't given here. A pair of members is compared in the methods that have both. The methods disagree on it if two put it in opposite orders, each by more than any stated margin, and it's otherwise too close to tell if one is within that margin. Signs are counted likewise. A percentage is null where the mean size is within the margin. Agreement between methods doesn't show that they're right.", "quantities": [{"quantity": "the vertical ionisation energy, in eV", "methods_and_checks": ["Single points in PySCF, in a triple-zeta basis with diffuse functions (quadruple zeta for CCSD(T)), on ωB97X-D3(BJ) structures, with a shared spin–orbit shift and, unless the value is vertical, zero-point energy. A member may never have been made. The check that follows covers only the members that are marked as within it. On 24 measured vertical ionisation energies of transition metals' compounds (d⁰ and d¹⁰ halides and oxides, metallocenes and two carbonyls), ωB97M-V is off by a mean of 0.22 eV (2.3%), which passes the limit of 5% that was set beforehand, as do its trends."], "members": [{"member": "ScH3", "ωB97M-V": 10.1, "PBE0-D3(BJ)": 9.81, "r²SCAN-D4": 9.69, "B2GP-PLYP-D3(BJ)": 10.01, "CCSD(T)": 10.13}, {"member": "ScH(OMe)2", "ωB97M-V": 9.48, "PBE0-D3(BJ)": 9.06, "r²SCAN-D4": 8.72, "B2GP-PLYP-D3(BJ)": 9.2, "CCSD(T)": 9.34}, {"member": "Sc(OMe)3", "ωB97M-V": 9.48, "PBE0-D3(BJ)": 8.85, "r²SCAN-D4": 8.42, "B2GP-PLYP-D3(BJ)": 9.22, "CCSD(T)": 9.55}], "agreement": {"margin": 0.05, "all methods": {"on_each_member's_sign": {"agree": 3, "disagree": 0}, "on_each_pair's_order": {"agree": 2, "disagree": 1}}, "PBE0-D3(BJ) against ωB97M-V": {"on_each_member's_sign": {"agree": 3, "disagree": 0}, "on_each_pair's_order": {"agree": 2, "disagree": 0, "too_close_to_tell": 1}, "mean_difference": -0.447, "mean_absolute_difference_as_percent_of_the_mean_size": 4.6, "mean_absolute_difference_in_changes_between_members_as_percent_of_their_mean_size": 54.8}, "r²SCAN-D4 against ωB97M-V": {"on_each_member's_sign": {"agree": 3, "disagree": 0}, "on_each_pair's_order": {"agree": 2, "disagree": 0, "too_close_to_tell": 1}, "mean_difference": -0.743, "mean_absolute_difference_as_percent_of_the_mean_size": 7.7, "mean_absolute_difference_in_changes_between_members_as_percent_of_their_mean_size": 104.8}, "B2GP-PLYP-D3(BJ) against ωB97M-V": {"on_each_member's_sign": {"agree": 3, "disagree": 0}, "on_each_pair's_order": {"agree": 2, "disagree": 0, "too_close_to_tell": 1}, "mean_difference": -0.21, "mean_absolute_difference_as_percent_of_the_mean_size": 2.2, "mean_absolute_difference_in_changes_between_members_as_percent_of_their_mean_size": 30.6}, "CCSD(T) against ωB97M-V": {"on_each_member's_sign": {"agree": 3, "disagree": 0}, "on_each_pair's_order": {"agree": 2, "disagree": 0, "too_close_to_tell": 1}, "mean_difference": -0.0133, "mean_absolute_difference_as_percent_of_the_mean_size": 0.8, "mean_absolute_difference_in_changes_between_members_as_percent_of_their_mean_size": 33.9}}}, {"quantity": "the adiabatic ionisation energy, in eV", "methods_and_checks": ["Single points in PySCF, in a triple-zeta basis with diffuse functions (quadruple zeta for CCSD(T)), on ωB97X-D3(BJ) structures, with a shared spin–orbit shift and, unless the value is vertical, zero-point energy. A member may never have been made. Each ion has the lowest form that any start reached. Other isomers weren't searched for, and may lie lower. The check that follows covers only the members that are marked as within it. On 23 measured adiabatic ionisation energies of transition metals' compounds (small oxides, carbonyls, Cp compounds and three monofluorides), ωB97M-V is off by a mean of 0.22 eV (2.9%), which passes the limit of 5% that was set beforehand, as do its trends."], "members": [{"member": "ScH3", "note": "ScH3⁺ has 1 new H–H contact at a bonding distance (0.76 Å). So this value isn't comparable with an intact ion's.", "ωB97M-V": 7.25, "PBE0-D3(BJ)": 7.2, "r²SCAN-D4": 7.27, "B2GP-PLYP-D3(BJ)": 7.29, "CCSD(T)": 7.48}, {"member": "ScH(OMe)2", "ωB97M-V": 8.71, "PBE0-D3(BJ)": 8.45, "r²SCAN-D4": 8.39, "B2GP-PLYP-D3(BJ)": 8.53, "CCSD(T)": 8.69}, {"member": "Sc(OMe)3", "note": "In r²SCAN-D4 the adiabatic ionisation energy is above the vertical one, by up to 0.18 eV in electronic energy, which a method's own lowest structures and states couldn't give. These are single points on ωB97X-D3(BJ)'s, so at least one of the two values is poor there.", "ωB97M-V": 8.9, "PBE0-D3(BJ)": 8.73, "r²SCAN-D4": 8.53, "B2GP-PLYP-D3(BJ)": 8.98, "CCSD(T)": 9.07}], "agreement": {"margin": 0.05, "all methods": {"on_each_member's_sign": {"agree": 3, "disagree": 0}, "on_each_pair's_order": {"agree": 3, "disagree": 0}}, "PBE0-D3(BJ) against ωB97M-V": {"on_each_member's_sign": {"agree": 3, "disagree": 0}, "on_each_pair's_order": {"agree": 3, "disagree": 0}, "mean_difference": -0.16, "mean_absolute_difference_as_percent_of_the_mean_size": 1.9, "mean_absolute_difference_in_changes_between_members_as_percent_of_their_mean_size": 12.7}, "r²SCAN-D4 against ωB97M-V": {"on_each_member's_sign": {"agree": 3, "disagree": 0}, "on_each_pair's_order": {"agree": 3, "disagree": 0}, "mean_difference": -0.223, "mean_absolute_difference_as_percent_of_the_mean_size": 2.9, "mean_absolute_difference_in_changes_between_members_as_percent_of_their_mean_size": 23.6}, "B2GP-PLYP-D3(BJ) against ωB97M-V": {"on_each_member's_sign": {"agree": 3, "disagree": 0}, "on_each_pair's_order": {"agree": 3, "disagree": 0}, "mean_difference": -0.02, "mean_absolute_difference_as_percent_of_the_mean_size": 1.2, "mean_absolute_difference_in_changes_between_members_as_percent_of_their_mean_size": 15.8}, "CCSD(T) against ωB97M-V": {"on_each_member's_sign": {"agree": 3, "disagree": 0}, "on_each_pair's_order": {"agree": 3, "disagree": 0}, "mean_difference": 0.127, "mean_absolute_difference_as_percent_of_the_mean_size": 1.7, "mean_absolute_difference_in_changes_between_members_as_percent_of_their_mean_size": 15.2}}}, {"quantity": "the adiabatic electron affinity, in eV", "methods_and_checks": ["Single points in PySCF, in a triple-zeta basis with diffuse functions (quadruple zeta for CCSD(T)), on ωB97X-D3(BJ) structures, with a shared spin–orbit shift and, unless the value is vertical, zero-point energy. A member may never have been made. Each ion has the lowest form that any start reached. Other isomers weren't searched for, and may lie lower. The check that follows covers only the members that are marked as within it. On 36 measured adiabatic electron affinities of transition metals' compounds (mostly oxides and carbonyls, with only two halides), ωB97M-V is off by a mean of 0.20 eV (9.8%), which passes the limit of 12% that was set beforehand, as do its trends."], "members": [{"member": "ScH3", "ωB97M-V": 0.9, "PBE0-D3(BJ)": 0.94, "r²SCAN-D4": 1.0, "B2GP-PLYP-D3(BJ)": 0.81, "CCSD(T)": 0.8}, {"member": "ScH(OMe)2", "ωB97M-V": 0.3, "PBE0-D3(BJ)": 0.47, "r²SCAN-D4": 0.53, "B2GP-PLYP-D3(BJ)": 0.33, "CCSD(T)": 0.38}, {"member": "Sc(OMe)3", "ωB97M-V": 0.19, "PBE0-D3(BJ)": 0.34, "r²SCAN-D4": 0.39, "B2GP-PLYP-D3(BJ)": 0.22, "CCSD(T)": 0.28}], "agreement": {"margin": 0.05, "all methods": {"on_each_member's_sign": {"agree": 3, "disagree": 0}, "on_each_pair's_order": {"agree": 3, "disagree": 0}}, "PBE0-D3(BJ) against ωB97M-V": {"on_each_member's_sign": {"agree": 3, "disagree": 0}, "on_each_pair's_order": {"agree": 3, "disagree": 0}, "mean_difference": 0.12, "mean_absolute_difference_as_percent_of_the_mean_size": 25.9, "mean_absolute_difference_in_changes_between_members_as_percent_of_their_mean_size": 18.3}, "r²SCAN-D4 against ωB97M-V": {"on_each_member's_sign": {"agree": 3, "disagree": 0}, "on_each_pair's_order": {"agree": 3, "disagree": 0}, "mean_difference": 0.177, "mean_absolute_difference_as_percent_of_the_mean_size": 38.1, "mean_absolute_difference_in_changes_between_members_as_percent_of_their_mean_size": 18.3}, "B2GP-PLYP-D3(BJ) against ωB97M-V": {"on_each_member's_sign": {"agree": 3, "disagree": 0}, "on_each_pair's_order": {"agree": 3, "disagree": 0}, "mean_difference": -0.01, "mean_absolute_difference_as_percent_of_the_mean_size": 10.8, "mean_absolute_difference_in_changes_between_members_as_percent_of_their_mean_size": 16.9}, "CCSD(T) against ωB97M-V": {"on_each_member's_sign": {"agree": 3, "disagree": 0}, "on_each_pair's_order": {"agree": 3, "disagree": 0}, "mean_difference": 0.0233, "mean_absolute_difference_as_percent_of_the_mean_size": 19.4, "mean_absolute_difference_in_changes_between_members_as_percent_of_their_mean_size": 26.8}}}, {"quantity": "the peak of the total cross section for ionisation by electrons, in Å²", "methods_and_checks": ["The binary-encounter-Bethe (BEB) model, on PySCF's Hartree–Fock orbitals with its threshold moved to DFT's ionisation energy, or on G₀W₀'s levels from ωB97X-D3(BJ). Both have core potentials beyond Ne. On 1 measured peak cross section of a transition metal's compound, BEB on Hartree–Fock's levels is off by 0.30 Å² (2.0%), but that is too few to judge."], "members": [{"member": "ScH3", "BEB on Hartree–Fock's levels": 5.88, "BEB on G₀W₀'s levels": 5.87}, {"member": "ScH(OMe)2", "BEB on Hartree–Fock's levels": 12.5, "BEB on G₀W₀'s levels": 14.2}, {"member": "Sc(OMe)3", "BEB on Hartree–Fock's levels": 16.4, "BEB on G₀W₀'s levels": 18.9}], "agreement": {"BEB on G₀W₀'s levels against BEB on Hartree–Fock's levels": {"on_each_member's_sign": {"agree": 3, "disagree": 0}, "on_each_pair's_order": {"agree": 3, "disagree": 0}, "mean_difference": 1.4, "mean_absolute_difference_as_percent_of_the_mean_size": 12.1, "mean_absolute_difference_in_changes_between_members_as_percent_of_their_mean_size": 23.9}}}, {"quantity": "the mean static electronic polarisability, in Å³", "methods_and_checks": ["ωB97M-V without its VV10 term, in PySCF, with all electrons in x2c-TZVPPall and diffuse functions. The polarisability is the electronic part alone, from the dipole in small static fields. The check that follows covers only the members that are marked as within it. On 16 measured polarisabilities (of hydrides, halides, three metallocenes and OsO4), ωB97M-V is off by a mean of 0.31 Å³ (3.6%), which passes the limit of 6% that was set beforehand, as do its trends."], "members": [{"member": "ScH3", "ωB97M-V": 6.77}, {"member": "ScH(OMe)2", "ωB97M-V": 11.2}, {"member": "Sc(OMe)3", "ωB97M-V": 13.2}]}]}